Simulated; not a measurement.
{"formula": "C8H18N8O4S2", "space_group": "P2_1/c", "property": "band gap", "method": {"name": "HSE06, without phonons or spin–orbit coupling, but for the values that name the coupling", "program": "dft", "known_error": "In our tests on crystals of molecules or rare-gas atoms, HSE06's gap was 2 to 4.6 eV narrower than our G₀W₀'s and 3.8 narrower than one measured band gap, though 0.3 above one edge of absorption."}, "notes": ["HSE06's band edges were sought on its k-mesh, at points where the ground state's bands lie at or near their edges, and where its own levels pointed to a narrower gap. So a place that symmetry doesn't fix is usually taken from those bands, and is only rough.", "Coordinates of k are in the reciprocal axes of the conventional cell."], "values": {"band_gap_eV": 4.4, "gap_type": "indirect", "valence_top_at": "zone-boundary point k = (0.5, 0, 0)", "conduction_bottom_at": "near k = (0, 0.44, 0)", "least_direct_gap_eV": 4.46, "least_direct_gap_at": "zone-boundary point k = (0.5, 0, 0)", "band_gap_with_spin_orbit_eV": 4.4}, "structure": {"cell": {"a": 13.257, "b": 5.18, "c": 11.373, "beta": 108.39}, "sites": [["C", "4e", 0.053, 0.0487, 0.4971], ["C", "4e", 0.095, 0.2162, 0.0763], ["C", "4e", 0.232, 0.6306, 0.3028], ["C", "4e", 0.3561, 0.2133, 0.9175], ["H", "4e", 0.048, 0.098, 0.4018], ["H", "4e", 0.0885, 0.6556, 0.3367], ["H", "4e", 0.1137, 0.6022, 0.0255], ["H", "4e", 0.1068, 0.6222, 0.7297], ["H", "4e", 0.2203, 0.0898, 0.9461], ["H", "4e", 0.2598, 0.6243, 0.6788], ["H", "4e", 0.3098, 0.1501, 0.5602], ["H", "4e", 0.3649, 0.6544, 0.2544], ["H", "4e", 0.4269, 0.0144, 0.5472], ["O", "4e", 0.0423, 0.119, 0.1394], ["O", "4e", 0.1845, 0.1279, 0.0756], ["N", "4e", 0.1371, 0.726, 0.2903], ["N", "4e", 0.2662, 0.0623, 0.8879], ["N", "4e", 0.2894, 0.7208, 0.2357], ["N", "4e", 0.3616, 0.1277, 0.5112], ["S", "4e", 0.4477, 0.2081, 0.8435]], "relaxed_in": "r²SCAN+rVV10", "starting_structure": "a measured one from the Crystallography Open Database"}, "ground_state": {"method": "r²SCAN+rVV10", "program": "dft", "energy_above_hull_meV_per_atom": 70, "band_gap_eV": 3.61, "magnetic_order": "none"}, "notes_on_the_results": {"notes": ["Spin–orbit coupling doesn't change the gap in r²SCAN on this structure, and so is taken not to change HSE06's."]}, "run_times": {"this_property": ["HSE06 single point with band energies (80 atoms, 12 k-points, bands at 9 k-points): 52 s on 32 vCPUs (Intel Xeon).", "r²SCAN single point, 2 runs (80 atoms): 6 s (16 k-points) and 51 s (60 k-points) on 16 vCPUs.", "r²SCAN single point with band energies, 3 runs (80 atoms, 16 k-points): from 10 s (bands at 9 k-points) to 27 s (bands at 44 k-points) on 16 vCPUs (AMD EPYC), summing to 53 s.", "r²SCAN+SOC single point with band energies (80 atoms, 16 k-points, with a search for the band edges over many further k-points): 22 s on 16 vCPUs (AMD EPYC).", "Together these used 63 vCPU-minutes.", "Of these, the runs added for a study of the band edges with spin–orbit coupling (methods run: r²SCAN, r²SCAN+SOC) used 35 vCPU-minutes.", "A calculation may also rest on runs that weren't added for it."]}}